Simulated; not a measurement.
{"formula": "K2Tc3S6", "space_group": "C2/c", "property": "Bader charges", "method": {"name": "r²SCAN, with Bader's analysis of the density", "program": "our DFT code", "known_error": "In our tests on over 100 crystals, our DFT code's and VASP's mean charges of an element differed by 0.01 e in the median, and by about 0.3 e at most, in perchlorates, where our DFT code's match a calculation with all the electrons."}, "notes": ["Sites are numbered by element in the order of the structure's list, and are given only where an element's atoms differ by 0.05 e or more.", "A Bader charge is not an oxidation state: in a salt it's usually smaller, and in an alloy it also counts how the atoms share the space.", "Our own script averages the atoms' charges, and gives any maximum of the density on a bond between two like atoms of a non-metal or metalloid to those atoms.", "The remaining notes are on the crystal's structure and ground state.", "The gap in r²SCAN is typically 20 to 30% too narrow, by our tests."], "values": {"mean_charges_e": {"K": 0.83, "Tc": 0.92, "S": -0.74}, "charges_of_unlike_sites_e": {"S1": -0.55, "S2": -0.81, "S3": -0.96, "S4": -0.72, "S5": -0.66, "S6": -0.73}, "mean_basin_volumes_Å3": {"K": 20.9, "Tc": 12.7, "S": 26.7}}, "structure": {"cell": {"a": 16.531, "b": 9.76, "c": 11.903, "beta": 91.49}, "sites": [["K", "4e", 0, 0.1055, 0.25], ["K", "4e", 0, 0.7137, 0.25], ["K", "8f", 0.1165, 0.2585, 0.0202], ["Tc", "8f", 0.1571, 0.3467, 0.4747], ["Tc", "8f", 0.2079, 0.1067, 0.4164], ["Tc", "8f", 0.2076, 0.1765, 0.6285], ["S", "8f", 0.0296, 0.471, 0.4261], ["S", "8f", 0.0842, 0.1392, 0.5187], ["S", "8f", 0.1481, 0.0849, 0.8033], ["S", "8f", 0.1645, 0.2772, 0.2829], ["S", "8f", 0.1644, 0.4057, 0.6684], ["S", "8f", 0.2428, 0.4618, 0.9334]], "relaxed_in": "r²SCAN", "starting_structure": "a calculated one from the Materials Project"}, "ground_state": {"method": "r²SCAN", "program": "our DFT code", "energy_above_hull_meV_per_atom": 0, "magnetic_order": "none"}, "run_times": {"this_property": ["Our DFT code, r²SCAN single point with Bader charges (44 atoms, 48 k-points): 51 s on 16 vCPUs (AMD EPYC)."]}}